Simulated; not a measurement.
{"formula": "AuZn2Ga", "space_group": "P2_1/m", "property": "orbital make-up of the electronic states", "method": {"name": "r²SCAN, with Löwdin's projections of the states", "program": "our DFT code", "known_error": "In our tests on 61 crystals, our DFT code and VASP agreed within 0.05 eV on a centre and 1 point on a share nine times in ten, but another choice of orbitals often changes a share by 10 to 60% of itself, and typically moves a centre by 0.1 eV, or by 0.3 for an early metal's d and 0.7 for a metal's p."}, "notes": ["Our DFT code projects the states on free atoms' orbitals, made orthogonal by Löwdin's method, and our own script averages over energy, so counts and shares are approximate.", "A shell's centre is the mean energy of the middle 80% of its filled states, over all its element's atoms, and its marks are the means around their 10% and 90% points. Its count includes its share of the bonds, so a formally empty shell has one too.", "In our tests against measurement (in arXiv:1505.05245 and arXiv:2007.11150), r²SCAN put the d states of Zn and Cd 1.6 to 3.2 eV too high.", "Energies are from the Fermi level, and states are counted down to −12 eV, or −17 for Zn 3d, Ga 4s and Ga 4p. A shell may have gaps between its marks, so its centre is a mean and needn't be a level. Weight in a distant band can pull a mark far out, and the centre too.", "Densities of states are of both spins, and are converged to about 5%, except beside narrow peaks and in dips. Those at the Fermi level are averaged over about 0.1 eV, so beside a steep edge they take in its tail.", "These states are calculated without spin–orbit coupling, which would split Au 5d."], "caution": "Some of these results are doubtful; see the notes after them.", "values": {"filled_shells": {"Au 5d": {"electrons_per_atom": 9.7, "centre_eV": -5.41, "lower_mark_eV": -7.2, "upper_mark_eV": -3.9}, "Zn 3d": {"electrons_per_atom": 10.0, "centre_eV": -7.65, "lower_mark_eV": -8.1, "upper_mark_eV": -6.9}, "Ga 4s": {"electrons_per_atom": 1.5, "centre_eV": -6.39, "lower_mark_eV": -9.7, "upper_mark_eV": -1.5}, "Ga 4p": {"electrons_per_atom": 2.7, "centre_eV": -3.87, "lower_mark_eV": -8.1, "upper_mark_eV": -0.7}}, "states_at_the_fermi_level_per_eV_per_atom": 0.25, "mean_states_per_eV_per_atom_in_ranges_from_the_fermi_level": {"−1.5 to 0 eV": 0.31, "−0.3 to 0 eV": 0.26, "0 to 0.3 eV": 0.24, "0 to 1.5 eV": 0.24}, "shares_at_the_fermi_level_percent": {"Ga 4p": 33, "Ga 4s": 7, "Au 5d": 6, "Zn 3d": 1, "the rest": 52}, "states_at_the_fermi_level_per_eV_per_atom_of_its_element": {"Au 5d": 0.057, "Zn 3d": 0.006, "Ga 4s": 0.072, "Ga 4p": 0.33}}, "structure": {"cell": {"a": 3.357, "b": 8.488, "c": 4.791, "beta": 103.18}, "sites": [["Au", "2e", 0.1683, 0.25, 0.4598], ["Zn", "4f", 0.3479, 0.5204, 0.7337], ["Ga", "2e", 0.7801, 0.25, 0.9129]], "relaxed_in": "r²SCAN", "starting_structure": "a calculated one from the Alexandria database"}, "ground_state": {"method": "r²SCAN", "program": "our DFT code", "energy_above_hull_meV_per_atom": 80, "magnetic_order": "none"}, "notes_on_the_results": {"notes": ["Within 1.5 eV of the Fermi level the density of states, per eV and atom and averaged over about 0.1 eV, is highest (0.36) at −0.80 eV. Within 1.5 eV of the Fermi level it is lowest (0.23) at +0.35 eV.", "The rest of the states lies in shells that aren't named, such as most elements' outer s, or in no orbital, as between the atoms. At the Fermi level it is so large that the named shells are a poor description. Most metals' empty p shells aren't projected on, so their neighbours' counts and shares take in part of that weight."]}, "run_times": {"this_property": ["Our DFT code, r²SCAN single point with density of states (8 atoms, 440 k-points, 2,240-point k-mesh for the density of states): 33 s on 16 vCPUs (AMD EPYC)."]}}